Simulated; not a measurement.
{"subject": "Segregation of S to the coincidence interface of Mo(110) with two sheets of graphene", "series": ["Guests at the coincidence interface of Mo(110) with two sheets of graphene, in which the guest changes", "S at the interfaces of Mo (bcc), in which the other material or the faces that meet changes"], "method": "Plane-wave PAW r²SCAN+rVV10, at a cutoff of 450 eV, with no spin–orbit coupling, zero-point energy or entropy. The periodic cell has 184 sites and one guest for every 1.12 nm² of the interface, 10.4 Å from its images. Its size is fixed, and its second interface, whose atoms are held, is 13.3 Å away across the Mo. The learned potential PET-MAD proposed forms at the interface from 164 starts. r²SCAN+rVV10 relaxed 11 of those forms, mostly the likeliest to be lowest. The perfect crystal, in a cell of 128 sites, was searched likewise. The starts had the guest both on sites and in holes, and an atom that it replaces goes to the perfect crystal. A guest beside a vacancy wasn't tried, and a large one may lie lower there. Nor was it tried on the sites of the C or inside that, where it may lie lower. Relaxations ran to 0.015 eV/Å, looser than the program's default, on 4 k-points with a Gaussian smearing of 0.25 eV. Each energy is a single point on 28 k-points, at a smearing of 0.15 eV, with a search for lower electronic states, extrapolated to no smearing. In those the program solves a few k-points and interpolates to the rest, which isn't its default, and the search's trials take a coarser mesh. The other cells' meshes are about as dense. The other methods are such single points on r²SCAN+rVV10's lowest structures, scaled to their own volume of Mo: rev-vdW-DF2 (390 eV, lengths × 1.0015) and RPBE+D4 (390 eV, lengths × 0.9959). Neighbours are an element's atoms up to 1.25 times as far as its nearest. A segregation energy is a form's energy less that of the guest's lowest form in the perfect crystal, so a negative one means that the interface binds it. Whether the guest would dissolve or precipitate isn't tested.", "known_errors": "In our tests on 6 cases at interfaces, twice the area moved the lowest segregation energy by 0.04 eV on average (8% of the mean size, and at most 0.11 eV), and the change in the work of separation by 0.07 eV on average (8% of the mean size, and at most 0.18 eV). Harder searches on other potentials found a form over 0.05 eV lower, in the bulk or at the interface, in none of 20 random cases, and on the faces in 4 of 20. None of those tests had a compound wire or SiO2. ", "lab_check": "Too few measurements could be compared to pass or fail our segregation energies at interfaces. Against the only one, a loosely measured enthalpy at Al's interface with Al₂O₃, r²SCAN bound the guest too weakly, by 57% of the measured size.", "clean_interface": {"method": "r²SCAN+rVV10", "surface_cells_of_wire_and_partner": [16, 22], "angle_between_their_shortest_lattice_vectors_deg": 6.2, "wire_strain_percent": 0, "partner_principal_strains_percent": [-0.1, -2.6], "wire_thickness_A": 13.3, "partner_thickness_A": 5.9, "wire_atoms_in_a_full_layer": 16, "wire_atoms_added_at_the_interface": 0, "wires_outer_layers": [{"atoms": 16, "spacing_from_the_partners_first_layer_A": 2.43}], "pairs_across_the_interface": {"Mo-C": {"shortest_A": 2.25, "within_2.76_A": {"pairs_per_nm2": 33.1, "mean_A": 2.51}}}, "work_of_separation_J_m2": 0.99, "work_of_parting_one_layer_within_the_wire_J_m2": 6.68, "found_by": "learned potentials' searches over translations and the number of the wire's atoms, with the lowest forms relaxed in r²SCAN+rVV10. The orientation and termination were chosen, and the interface was kept sharp."}, "doubts": ["Some of these results are doubtful; see the notes after them."], "in_the_perfect_crystal": [{"form": "in place of Mo", "r²SCAN+rVV10": {"site_without_the_guest": {"neighbours": "14 Mo at a mean 2.90 Å", "Voronoi_volume_A3": 15.5}, "guest_to_neighbours_A": {"Mo": [2.58, 2.6, 2.61, 2.63, 2.78, 2.8, 2.82, 2.84, 3.02, 3.15, 3.17, 3.19, 3.2]}, "guest_Voronoi_volume_A3": 15.4, "largest_move_of_the_host_A": 0.04, "guest_Bader_charge_e": -1.05}}], "at_the_interface": [{"form": "in place of Mo, 1.2 Å from the plane (the roomiest site)", "such_places_per_nm2": 0.89, "r²SCAN+rVV10": {"site_without_the_guest": {"neighbours": "10 Mo at a mean 2.86 Å and 10 C at a mean 3.43 Å", "Voronoi_volume_A3": 16.6}, "guest_to_neighbours_A": {"Mo": [2.52, 2.53, 2.67, 2.7, 2.71, 2.72, 3.02, 3.03], "C": [3.27, 3.27, 3.3, 3.3, 3.41, 3.43, 3.78, 3.8, 3.85, 3.86, 4.06]}, "guest_Voronoi_volume_A3": 16.4, "largest_move_of_the_host_A": 0.08, "guest_Bader_charge_e": -1.04, "segregation_energy_eV": -2.74}}, {"form": "in place of Mo, 1.2 Å from the plane", "such_places_per_nm2": 0.89, "r²SCAN+rVV10": {"site_without_the_guest": {"neighbours": "10 Mo at a mean 2.86 Å and 9 C at a mean 3.31 Å", "Voronoi_volume_A3": 16.4}, "guest_to_neighbours_A": {"Mo": [2.52, 2.53, 2.66, 2.66, 2.73, 2.77, 3.02, 3.02], "C": [3.2, 3.22, 3.28, 3.36, 3.38, 3.51, 3.67, 3.74, 3.87, 3.93, 4.0]}, "guest_Voronoi_volume_A3": 16.4, "largest_move_of_the_host_A": 0.13, "guest_Bader_charge_e": -1.03, "segregation_energy_eV": -2.71}}, {"form": "in place of Mo, 1.2 Å from the plane", "such_places_per_nm2": 0.89, "r²SCAN+rVV10": {"site_without_the_guest": {"neighbours": "5 C at a mean 2.86 Å and 10 Mo at a mean 2.89 Å", "Voronoi_volume_A3": 15.6}, "guest_to_neighbours_A": {"Mo": [2.5, 2.51, 2.68, 2.68, 2.7, 2.76, 2.99, 3.02], "C": [3.1, 3.18, 3.21, 3.35, 3.45, 3.54, 3.56, 3.67, 3.82]}, "guest_Voronoi_volume_A3": 16.1, "largest_move_of_the_host_A": 0.32, "guest_Bader_charge_e": -1.04, "segregation_energy_eV": -2.62}}, {"form": "in place of Mo, 1.2 Å from the plane", "such_places_per_nm2": 0.89, "r²SCAN+rVV10": {"site_without_the_guest": {"neighbours": "4 C at a mean 2.65 Å and 10 Mo at a mean 2.88 Å", "Voronoi_volume_A3": 15.0}, "guest_to_neighbours_A": {"Mo": [2.48, 2.49, 2.58, 2.63, 2.69, 2.79, 2.91, 3.08], "C": [3.07, 3.18, 3.22, 3.41, 3.46, 3.51, 3.52, 3.66]}, "guest_Voronoi_volume_A3": 15.9, "largest_move_of_the_host_A": 0.7, "guest_Bader_charge_e": -1.04, "segregation_energy_eV": -2.42}}, {"form": "in place of Mo, 1.3 Å from the plane (the tightest site)", "such_places_per_nm2": 0.89, "r²SCAN+rVV10": {"site_without_the_guest": {"neighbours": "3 C at a mean 2.43 Å and 10 Mo at a mean 2.87 Å", "Voronoi_volume_A3": 14.2}, "guest_off_that_site_A": 0.37, "guest_to_neighbours_A": {"Mo": [2.38, 2.38, 2.58, 2.62, 2.67, 2.68, 2.9, 2.91], "C": [2.79, 2.81, 3.17, 3.21, 3.27, 3.28]}, "guest_Voronoi_volume_A3": 14.1, "largest_move_of_the_host_A": 0.34, "guest_Bader_charge_e": -1.04, "segregation_energy_eV": -2.01}}, {"form": "interstitial, 0.3 Å from the plane", "such_places_per_nm2": 0.89, "r²SCAN+rVV10": {"nearest_site_of_the_clean_cell_A": 1.81, "guest_to_neighbours_A": {"Mo": [2.22, 2.23, 2.41, 2.45], "C": [2.45, 2.56, 2.74, 2.85, 2.92, 3.02, 3.03]}, "guest_Voronoi_volume_A3": 13.2, "largest_move_of_the_host_A": 0.54, "guest_Bader_charge_e": -0.93, "segregation_energy_eV": -1.09}}], "lowest_form": {"segregation_energy_eV": {"r²SCAN+rVV10": -2.74, "rev-vdW-DF2": -2.35, "RPBE+D4": -2.33}, "agreement": "The methods agree on the sign. In r²SCAN+rVV10, rev-vdW-DF2 and RPBE+D4 the interface binds the guest. They span 0.41 eV, or 15% of the largest."}, "cohesion": {"method": "The cell is parted between its two materials by 13 Å of vacuum, with a dipole correction, and relaxed. The change in the work of separation is the guest's energy on the faces less that in its lowest form at the interface (Rice and Wang's measure), so a positive one strengthens it and a negative one embrittles it. This is ideal brittle parting, with no plasticity, and it matters only as far as the guest gathers there. r²SCAN+rVV10 relaxed 4 of the potential's forms on the faces. The two materials stay joined at the cell's second interface.", "lab_check": "This sort missed its lab check, of the sign of a guest's effect on adhesion. With the guest in the lowest form that counted on either face, r²SCAN (in some cases r²SCAN+rVV10) had the right sign in 12 of 13 cases where it lowers a measured adhesion, and in 6 of 11 where it raises one (3 of 11 before we found values on oxides' faces unsound, and stopped counting them). With the guest kept on the wire's face those were 9 of 13 and 9 of 11. Most of the measurements are loose, and a bare face can be far more reactive than a real one.", "doubts": ["Some of these results are doubtful; see the notes after them."], "with_the_guest_on_the_face_of_the_wire": {"form": "added, 1.7 Å beyond the outermost plane of the face of Mo", "r²SCAN+rVV10": {"guest_to_neighbours_A": {"Mo": [2.38, 2.38, 2.74, 2.75]}, "largest_move_of_the_host_A": 0.21, "guest_Bader_charge_e": -0.91, "change_in_work_function_eV": 0.06, "segregation_energy_eV": -4.65}, "change_in_work_of_separation_eV_per_guest": {"r²SCAN+rVV10": -1.91, "rev-vdW-DF2": -1.73, "RPBE+D4": -1.53}, "at_this_coverage": {"r²SCAN+rVV10": {"J_m2": -0.27, "percent_of_the_clean_work": -27.6}}, "agreement": "The methods agree on the sign. In r²SCAN+rVV10, rev-vdW-DF2 and RPBE+D4 it lowers the work of separation of the interface. They span 0.38 eV, or 20% of the largest."}, "with_the_guest_on_the_face_of_the_other_material": {"form": "added, 2.1 Å beyond the outermost plane of the face of C", "r²SCAN+rVV10": {"guest_to_neighbours_A": {"C": [1.9, 1.9]}, "largest_move_of_the_host_A": 1.39, "guest_Bader_charge_e": -0.11, "change_in_work_function_eV": 0.44, "segregation_energy_eV": 1.02}, "change_in_work_of_separation_eV_per_guest": {"r²SCAN+rVV10": 3.76, "rev-vdW-DF2": 3.54, "RPBE+D4": 3.88}, "at_this_coverage": {"r²SCAN+rVV10": {"J_m2": 0.54, "percent_of_the_clean_work": 54.4}}, "agreement": "The methods agree on the sign. In r²SCAN+rVV10, rev-vdW-DF2 and RPBE+D4 it raises the work of this parting, which isn't the easiest. They span 0.34 eV, or 9% of the largest."}, "notes_on_the_results": {"doubts": ["The host's moves on the faces count from a stored cell, which moves by up to 0.4 Å with no guest.", "In RPBE+D4, on the faces, the program questioned a state or an energy (dispersion_reference_change)."]}}, "structure": {"about": "The lowest form at the interface, relaxed in r²SCAN+rVV10, in Å, from the guest outwards. The interface is normal to z.", "cell": [[1.815, 10.267, 0.0], [-9.982, 5.133, 0.0], [1.536, -0.864, 19.158]], "atoms": "S 0.00 0.00 0.00; Mo 0.89 1.26 -2.00; Mo -0.90 -1.29 -1.99; Mo -0.90 2.51 0.08; Mo 2.70 0.02 0.13; Mo 0.87 -2.57 0.13; Mo -2.72 -0.04 0.10; Mo 1.82 -1.31 -2.02; Mo -1.83 1.29 -2.03; Mo 1.84 2.61 0.19; Mo -1.87 -2.63 0.17; C -0.49 -1.22 2.99; C -1.46 -0.22 2.92; C 1.29 0.40 3.01; C 0.89 -0.92 3.04; C 0.31 1.41 3.09; C -1.07 1.11 3.07; C -2.79 -0.51 2.50; C 2.63 0.70 2.65; C -0.88 -2.53 2.76; C 1.85 -1.92 2.79; C 0.70 2.73 2.92; C -2.03 2.11 2.88; Mo -0.01 -0.01 -4.24; Mo -0.02 3.83 -1.99; Mo 3.60 1.26 -2.04; Mo -0.01 -3.85 -1.98; Mo -3.62 -1.29 -2.05; C -3.19 -1.85 2.33; C 3.02 2.04 2.46; C 3.61 -0.29 2.49; C 3.21 -1.63 2.54; C -2.23 -2.86 2.52; Mo -3.61 2.54 0.15; Mo 3.61 -2.55 0.14; C 1.45 -3.24 2.67; C 0.09 -3.55 2.72; C 2.05 3.03 2.59; C -3.78 0.48 2.39; C -3.39 1.82 2.56; C -0.27 3.74 2.94; C -1.64 3.44 2.90; Mo -0.91 2.55 -4.25; Mo 2.71 -0.01 -4.25; Mo 0.89 -2.58 -4.25; Mo -2.73 -0.02 -4.25; Mo 2.69 3.83 -2.02; Mo 4.53 -1.30 -2.03; Mo -2.73 3.85 -2.02; Mo -2.73 -3.87 -2.00; Mo 2.71 -3.87 -2.04; Mo -4.54 1.29 -2.04; Mo 4.54 2.53 0.10; Mo 0.90 5.12 0.21; Mo -4.57 -2.55 0.10; Mo 1.80 2.55 -4.25; Mo -1.82 -2.59 -4.24; Mo 5.43 -0.03 0.11; C 2.41 -4.25 2.40; Mo -1.80 5.15 0.15; Mo 1.80 -5.17 0.12; C 4.20 -2.62 2.39; C 4.42 2.35 2.34; C 5.01 0.01 2.36; C -0.32 -4.88 2.60; C -2.64 -4.20 2.54; C -4.59 -2.17 2.32; C -5.18 0.17 2.30; C 0.13 5.06 2.70; C -4.38 2.81 2.43; C -2.59 4.44 2.60; C 3.80 -3.96 2.28; C 5.41 1.34 2.24; C -0.48 0.16 6.11; Mo 3.61 -2.57 -4.25; Mo -3.64 2.55 -4.25; C -3.97 4.14 2.41; C 0.52 -0.84 6.19; C -1.87 -0.15 6.05; C -0.08 1.49 6.18; C 2.01 -5.58 2.39; C 0.63 -5.89 2.46; C 1.91 -0.55 6.11; C 0.12 -2.18 6.09; C -2.27 -1.49 5.88; C 2.31 0.78 6.06; C 1.32 1.79 6.17; C -1.28 -2.47 6.00; C -2.86 0.84 5.92; C -2.19 5.76 2.49; C -1.07 2.50 6.07; Mo 0.90 1.26 -6.47; Mo -0.92 -1.30 -6.47; Mo 0.90 5.12 -4.24; Mo 4.52 2.55 -4.26; Mo -4.54 -2.59 -4.26; C 2.88 -1.56 5.92; Mo 4.53 -5.10 0.08; C -3.62 -1.78 5.51; Mo -1.83 1.27 -6.47; Mo 1.80 -1.30 -6.48; C 1.11 -3.17 6.00; Mo -1.82 5.12 -4.25; C -2.46 2.18 6.06; Mo 1.79 -5.15 -4.25; Mo -5.46 -0.01 -4.26; C 2.49 -2.88 5.82; C -4.20 0.54 5.55; C 1.72 3.12 6.07; C -4.59 -0.78 5.34; C 3.69 1.10 6.02; C -0.68 3.83 6.07; C -1.69 -3.81 5.97; C 4.25 -1.25 5.88; C 0.72 4.12 6.14; C -4.02 -3.11 5.49; C 4.66 0.09 5.89; Mo 0.00 3.83 -6.46; C 0.71 -4.51 5.98; Mo 3.62 1.26 -6.48; C 4.09 2.44 5.83; Mo -0.01 -3.86 -6.47; Mo -3.64 -1.31 -6.47; C -3.42 3.20 5.91; C 3.11 3.43 5.95; C 3.00 -6.58 2.23; C 3.44 -3.88 5.52; Mo -3.64 6.40 -2.06; Mo 3.61 -6.43 -2.07; C -0.69 -4.81 6.05; C -1.65 4.84 5.87; C -3.17 6.77 2.29; C -3.01 4.54 5.84; C 4.40 -6.29 2.20; Mo 2.71 3.83 -6.48; Mo 4.52 -1.30 -6.48; Mo -2.74 3.83 -6.47; Mo 2.71 -3.86 -6.48; Mo -4.56 1.27 -6.47; Mo -2.73 -3.87 -6.47; Mo -4.55 5.12 -4.26; C 5.21 -2.27 5.79; C 3.04 -5.21 5.47; C 4.82 -3.58 5.53; C 1.69 -5.50 5.80; C 5.43 2.73 5.47; C 6.01 0.42 5.73; Mo -0.29 0.36 8.35; C -1.25 6.16 5.77; Mo 0.61 -2.19 8.33; Mo -0.01 -0.02 -8.66; Mo 2.40 0.43 8.33; Mo -3.03 0.42 8.27; Mo -2.14 -2.15 8.29; Mo -1.18 2.93 8.33; Mo 1.52 2.98 8.34; Mo -0.92 2.55 -8.65; C 4.01 -6.20 5.30; Mo -2.76 -0.03 -8.68; Mo 0.89 -2.58 -8.70; Mo 2.71 -0.02 -8.73; Mo 3.33 -2.14 8.25; Mo 1.83 2.55 -8.70; Mo -1.83 -2.59 -8.69; C -3.58 6.86 5.45; Mo -3.91 2.95 8.24; Mo -1.21 -4.73 8.32; Mo 1.54 -4.75 8.27; Mo 5.14 0.41 8.23; Mo 4.25 2.94 8.24; Mo -3.67 2.54 -8.69; Mo 3.60 -2.59 -8.72; Mo -3.65 6.40 -6.48; Mo 3.61 -6.43 -6.48; Mo -4.83 -2.16 8.32; Mo 0.91 5.12 -8.70; Mo -2.12 5.51 8.25; Mo -4.55 -2.60 -8.70; Mo 4.54 2.55 -8.73; Mo -1.83 5.11 -8.67; Mo 1.80 -5.14 -8.72; Mo -5.47 -0.03 -8.71; Mo 4.25 -4.74 8.32; Mo -4.55 5.12 -8.73"}, "notes_on_the_results": {"doubts": ["In RPBE+D4, at the interface, the program questioned a state or an energy (dispersion_reference_change)."]}, "run_times": ["r²SCAN+rVV10 stresses of the perfect crystal, for its lattice, in the DFT code (1 atoms): 11 s on 16 vCPUs (AMD EPYC).", "relaxations with the learned potential PET-MAD, which propose the guest's sites, 3 runs (128 to 184 atoms): 76 to 1,185 s each on 16 vCPUs (AMD EPYC, Intel Xeon).", "r²SCAN+rVV10 relaxation, 22 runs (128 to 185 atoms): 208 to 1,651 s each on 8 vCPUs (AMD EPYC, Intel Xeon).", "r²SCAN+rVV10 single point, with a search for lower electronic states, in the DFT code (128 atoms): 28 s on one H200.", "r²SCAN+rVV10 single point, with a search for lower electronic states, in the DFT code, 7 runs (128 to 185 atoms): 400 to 1,106 s each on 16 vCPUs (AMD EPYC, Intel Xeon).", "rev-vdW-DF2 stresses of the perfect crystal, for its lattice, in the DFT code (1 atoms): 12 s on 16 vCPUs (AMD EPYC).", "rev-vdW-DF2 single point, with a search for lower electronic states, in the DFT code, 2 runs (128 atoms): 136 to 175 s each on 16 vCPUs (AMD EPYC, Intel Xeon).", "RPBE+D4 stresses of the perfect crystal, for its lattice, in the DFT code (1 atoms): 9 s on 16 vCPUs (AMD EPYC).", "RPBE+D4 single point, with a search for lower electronic states, in the DFT code, 2 runs (128 atoms): 250 to 310 s each on 16 vCPUs (Intel Xeon).", "r²SCAN+rVV10 single point, with a search for lower electronic states, in the DFT code, 5 runs (184 to 185 atoms): 36 to 61 s each on one H100.", "rev-vdW-DF2 single point, with a search for lower electronic states, in the DFT code, 6 runs (184 to 185 atoms): 22 to 35 s each on one H100.", "RPBE+D4 single point, with a search for lower electronic states, in the DFT code, 6 runs (184 to 185 atoms): 27 to 35 s each on one H100.", "r²SCAN+rVV10 relaxation, 8 runs (184 to 185 atoms): 32 to 54 s each on one H100."]}